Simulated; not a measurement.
{"formula": "Ba2MgCu2", "space_group": "R-3m", "property": "magnetic ground state among collinear orders", "method": {"name": "r²SCAN+rVV10", "program": "dft", "known_error": "On metals with no moment on V to Ni or in an f shell in our tests, it told rightly whether a magnet has a net moment or is an antiferromagnet in 4 of 7, gave moments to 7 of 18 that have no magnetic order, and made weak magnets' moments several times too large. Its competing phases and elements may have used any of our builds. Put on one zero, their energies agreed within 0.13 meV per atom in nine of ten, but about one magnetic run in fifty ended in another state."}, "notes": ["The moments are spins alone, and a site's is that within a sphere whose radius is about 0.4 of its atom's shortest bond."], "caution": "Some of these results are doubtful; see the notes after them.", "structure": {"cell": {"a": 4.527, "c": 28.499}, "sites": [["Ba", "6c", 0, 0, 0.4272], ["Mg", "3a", 0, 0, 0], ["Cu", "6c", 0, 0, 0.3199]], "relaxed_in": "r²SCAN+rVV10", "starting_structure": "a calculated one from the Alexandria database"}, "values": {"magnetic_order": "antiferromagnetic", "kind_of_order_is_decided_in_this_method": true, "net_moment_μB_per_formula_unit": 0.0, "site_moments_μB": {"Ba": [0.02, -0.02]}, "list_of_orders": [{"order": "spins opposed in none of the Ba–Ba pairs at 4.16 Å, 2/3 at 4.50 Å and 2/3 at 5.97 Å", "energy_meV_per_magnetic_atom": -7.6}, {"order": "spins opposed in all of the Ba–Ba pairs at 4.16 Å, none at 4.50 Å and all at 5.97 Å", "energy_meV_per_magnetic_atom": -5.6}, {"order": "spins opposed in none of the Ba–Ba pairs at 4.16 Å, 2/3 at 4.50 Å and 1/3 at 5.97 Å", "energy_meV_per_magnetic_atom": -0.6}, {"order": "parallel spins", "energy_meV_per_magnetic_atom": 0}, {"order": "spins opposed in all of the Ba–Mg pairs at 3.74 Å, all of the Ba–Ba pairs at 4.16 Å, none at 4.50 Å and none at 5.97 Å", "energy_meV_per_magnetic_atom": 2.2}]}, "ground_state": {"method": "r²SCAN+rVV10", "program": "dft", "energy_above_hull_meV_per_atom": 65}, "notes_on_the_results": {"notes": ["By their coarse meshes of k-points, the list's energies can be several meV off.", "Spins are opposed in all of the Ba–Ba pairs at 4.15 Å and in none at 4.53 Å. Each spin is spread over several atoms or lies between them. The spin density's absolute value adds up to 0.90 μB per formula unit, and the moments within atomic spheres, without their signs, to 0.03. The state that counts as parallel spins has a net moment of 0.99 μB per formula unit. DFT often gives a metal weak moments that the real one lacks, so this one's may not be real.", "This is the lowest state found from 13 collinear starts. The list's distances and energies, per Ba, are from rougher runs with fewer k-points, on the structure relaxed from parallel spins. The order that ends lowest has all of Ba–Ba at 4.16 Å, none at 4.50 Å and none at 5.97 Å opposed. With the two compared states relaxed and with the full k-points, this state lies 9.0 meV per Ba below parallel spins. Most of the moment lies outside the spheres of the atoms that count as magnetic, so these energies aren't couplings between those atoms' spins. The list leaves out the starts that lost their opposed spins, or that were compared only on other k-points, and some higher states. With the full k-points, the start that is lowest in the list ends 1.2 meV per Ba above this order, before either is relaxed. On the structure relaxed from parallel spins, this order lies 7.0 meV per Ba below them with the full k-points, and 7.3 below them with a finer mesh.", "In a separate calculation of its elastic constants at 0 K, a strain lowered the structure's energy, so it came out mechanically unstable. These values are for it undistorted. That separate calculation had parallel spins, on the nearly identical structure to which they relax."]}}